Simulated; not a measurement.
{"formula": "Sr6Zn2N", "space_group": "P2_1/c", "property": "relaxed structure and formation energy", "method": {"name": "r²SCAN", "program": "dft", "known_error": "On alloys and other crystals with few anions or none in our tests, it missed measured formation enthalpies by 0.05 eV per atom and volumes by 1.5% on average. Its competing phases and elements may have used any of our builds. Put on one zero, their energies agreed within 0.13 meV per atom in nine of ten, but about one magnetic run in fifty ended in another state."}, "notes": ["A learned potential took the relaxation's first steps, and DFT finished it. No distortion of lower symmetry was looked for, except any that an order of spins or orbitals brings, so the crystal may be unstable against one.", "The hull is built from a list of measured and predicted phases of these elements, in the same method. Most of those were relaxed by a learned potential and then loosely by DFT, which in a few left the potential's cell as it was.", "The states at the Fermi level are averaged over about 0.1 eV.", "A label such as Sr1 counts that element's sites, in the structure's order.", "The formation energy is relative to fcc Sr (ferromagnetic in r²SCAN, unlike the real metal; the moments lower that metal by about 8 meV per Sr atom), hcp Zn and N₂ molecules.", "Our list of phases has no other structure of this formula, so none was compared.", "r²SCAN can give a metal moments that are too large, or that the real one lacks, and can choose the wrong order."], "structure": {"cell": {"a": 7.446, "b": 8.021, "c": 12.722, "beta": 123.44}, "sites": [["Sr", "4e", 0.1251, 0.0259, 0.2331], ["Sr", "4e", 0.2158, 0.718, 0.0523], ["Sr", "4e", 0.3388, 0.1724, 0.0499], ["Zn", "4e", 0.2848, 0.087, 0.7502], ["N", "2a", 0, 0, 0]], "relaxed_in": "r²SCAN", "before_relaxation": {"source": "a calculated one from the Alexandria database", "space_group": "P2_1/c", "cell": {"a": 7.423, "b": 8.123, "c": 12.763, "beta": 123.57}, "sites": [["Sr", "4e", 0.1249, 0.0261, 0.2339], ["Sr", "4e", 0.2112, 0.7158, 0.0517], ["Sr", "4e", 0.3446, 0.169, 0.0508], ["Zn", "4e", 0.2837, 0.0914, 0.7477], ["N", "2a", 0, 0, 0]]}}, "values": {"formation_energy_eV_per_atom": -0.303, "energy_above_hull_meV_per_atom": 14, "cohesive_energy_eV_per_atom": 2.36, "band_gap_eV": 0.0, "states_at_fermi_level_per_eV_per_atom": 0.33, "unenhanced_sommerfeld_coefficient_mJ_per_K2_per_mol_of_atoms": 0.78, "density_g_per_cm3": 3.51, "volume_Å3_per_atom": 35.22, "magnetic_order": "antiferromagnetic", "kind_of_order_is_decided_in_this_method": true, "net_moment_μB_per_formula_unit": 0.0, "dimensions_of_bonding": 3, "is_polar": false, "nearest_neighbours_Å": {"Sr–N": 2.58, "Sr–Zn": 3.29}, "neighbours": {"Sr1": "1 N at 2.58 Å and 2 Zn at 3.29 and 3.30 Å", "Sr2": "1 N at 2.64 Å, 3 Zn (1 at 3.34, 1 at 3.51 and 1 at 3.74 Å) and 4 Sr at 3.68 to 3.76 Å", "Sr3": "1 N at 2.63 Å, 3 Zn (1 at 3.29, 1 at 3.39 and 1 at 3.67 Å) and 4 Sr at 3.67 to 3.76 Å", "Zn": "8 Sr at 3.29 to 3.74 Å", "N": "6 Sr (2 at 2.58, 2 at 2.63 and 2 at 2.64 Å) [NSr₆ octahedron]"}, "lowest_mixture_of_other_formulas": [{"formula": "SrZn", "space_group": "Pnma", "share_of_atoms": 0.444, "formation_energy_eV_per_atom": -0.201, "structure_is_from": "the Materials Project"}, {"formula": "Sr2N", "space_group": "R-3m", "share_of_atoms": 0.333, "formation_energy_eV_per_atom": -0.683, "structure_is_from": "the Materials Project"}, {"formula": "Sr", "share_of_atoms": 0.222}], "energy_above_that_mixture_meV_per_atom": 14}, "notes_on_the_results": {"notes": ["The relaxed crystal is itself among the listed phases, one from Alexandria."]}, "run_times": {"relaxation_and_ground_state": ["The learned potential PET-MAD, first guess at the structure, which DFT may not use (18 atoms): 18 s on 4 vCPUs (AMD EPYC).", "r²SCAN single point (18 atoms, 18 k-points, spin-polarised): 52 s on 4 vCPUs (AMD EPYC).", "r²SCAN single point, 16 runs (light settings): from 11 s (18 atoms, 60 k-points) to 2.2 min (18 atoms, 60 k-points, spin-polarised) on 16 vCPUs (AMD EPYC), summing to 17 min.", "r²SCAN relaxation, 9 runs: from 24 s (18 atoms, 72 k-points, 7 steps) to 2.8 min (36 atoms, 72 k-points, spin-polarised, 2 steps) on 16 vCPUs (AMD EPYC), summing to 16 min.", "r²SCAN single point with band energies (36 atoms, 72 k-points, bands at 75 k-points, spin-polarised): 6.3 min on 16 vCPUs (AMD EPYC).", "Together these used 11 vCPU-hours."]}}